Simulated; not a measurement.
{"formula": "WMoF6", "space_group": "R-3", "property": "magnetic ground state among collinear orders", "method": {"name": "r²SCAN+U (U = 3 eV on W and 2.7 eV on Mo)", "program": "dft", "known_error": "On oxides and halides with a U in our tests, it told rightly whether a magnet has a net moment or is an antiferromagnet in 158 of 184, missed measured ordered moments by 0.3 μB on average, and gave an order to 10 of 11 that really have none. Its competing phases and elements may have used one too. Put on one zero, their energies agreed within 0.13 meV per atom in nine of ten, but about one magnetic run in fifty ended in another state."}, "notes": ["The moments are spins alone, and a site's is that within a sphere whose radius is about 0.4 of its atom's shortest bond. That holds only a third to three quarters of a 4d or 5d ion's spin.", "The values with spin–orbit coupling rest on a further run, with no atom moved and the spins started along c. All the others leave it out.", "The gap in r²SCAN+U may be too narrow, but a U on Mo or W can also open a gap in a crystal that is really a metal.", "The magnetic orders were compared without spin–orbit coupling, which is strong on W, and can change which is lowest."], "caution": "Some of these results are doubtful; see the notes after them.", "structure": {"cell": {"a": 5.159, "c": 14.804}, "sites": [["W", "3a", 0, 0, 0], ["Mo", "3b", 0, 0, 0.5], ["F", "18f", -0.0006, 0.3571, 0.2493]], "relaxed_in": "r²SCAN+U (U = 3 eV on W and 2.7 eV on Mo)", "starting_structure": "a calculated one from the Alexandria database"}, "values": {"magnetic_order": "ferrimagnetic", "kind_of_order_is_decided_in_this_method": true, "net_moment_μB_per_formula_unit": 0.0, "site_moments_μB": {"W": 1.51, "Mo": -1.74}, "with_spin_orbit": {"sizes_of_spin_moments_μB": {"W": 1.49, "Mo": 1.74}}, "without_it_on_the_same_k_points": {"sizes_of_spin_moments_μB": {"W": 1.51, "Mo": 1.74}}, "list_of_orders": [{"order": "the ground state's order (spins opposed in all of the Mo–W pairs at 3.85 Å, none of the W–W pairs at 5.14 Å and none of the Mo–Mo pairs at 5.14 Å)", "energy_meV_per_magnetic_atom": -9.9}, {"order": "spins opposed in 2/3 of the Mo–W pairs at 3.85 Å, 2/3 of the W–W pairs at 5.14 Å and 2/3 of the Mo–Mo pairs at 5.14 Å", "energy_meV_per_magnetic_atom": -6.5}, {"order": "spins opposed in half of the Mo–W pairs at 3.85 Å, none of the W–W pairs at 5.14 Å and none of the Mo–Mo pairs at 5.14 Å", "energy_meV_per_magnetic_atom": -4.9}, {"order": "parallel spins", "energy_meV_per_magnetic_atom": 0}]}, "ground_state": {"method": "r²SCAN+U", "program": "dft", "energy_above_hull_meV_per_atom": 0}, "notes_on_the_results": {"notes": ["By their coarse meshes of k-points, the list's energies can be several meV off.", "Spins are opposed in all of the Mo–W pairs at 3.87 Å and in none of the Mo–Mo pairs at 5.16 Å.", "This is the lowest state found from nine collinear starts. The list's distances and energies, per W or Mo atom, are from rougher runs with fewer k-points, on the structure relaxed from parallel spins. With the two compared states relaxed and with the full k-points, this state lies 12.3 meV per W or Mo atom below parallel spins. The list leaves out further states, from −4.7 up."]}}